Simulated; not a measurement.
{"formula": "CsTlSn2Cl6", "space_group": "C2/c", "property": "orbital make-up of the electronic states", "method": {"name": "r²SCAN+rVV10, with Löwdin's projections of the states", "program": "our DFT code", "known_error": "In our tests on 61 crystals, our DFT code and VASP agreed within 0.05 eV on a centre and 1 point on a share nine times in ten, but another choice of orbitals often changes a share by 10 to 60% of itself, and typically moves a centre by 0.1 eV, or by 0.3 for an early metal's d and 0.7 for a metal's p."}, "notes": ["Our DFT code projects the states on free atoms' orbitals, made orthogonal by Löwdin's method, and our own script averages over energy, so counts and shares are approximate.", "A shell's centre is the mean energy of the middle 80% of its filled states, over all its element's atoms, and its marks are the means around their 10% and 90% points. Its count includes its share of the bonds, so a formally empty shell has one too.", "Energies are from the valence-band top, and states are counted down to −17 eV. A shell may have gaps between its marks, so its centre is a mean and needn't be a level. Weight in a distant band can pull a mark far out, and the centre too.", "The shares of the highest filled and the lowest empty state are means over any states that are degenerate with them. Those within 0.3 eV can differ, since a flatter band nearby can outweigh that state.", "The rest of the states lies in shells that aren't named, such as most elements' outer s, or in no orbital, as between the atoms. Most metals' empty p shells aren't projected on, so their neighbours' counts and shares take in part of that weight.", "The empty d shell of Cs isn't projected on, so the other atoms' shares take in part of that weight.", "These states are calculated without spin–orbit coupling, which would split Cs 5p, Sn 5p and Tl 6p.", "The remaining notes are on the crystal's structure and ground state.", "Without spin–orbit coupling, the gap in r²SCAN+rVV10 of a halide of Tl or Pb is typically about 10% too narrow.", "With spin–orbit coupling a gap in r²SCAN+rVV10 is usually too narrow, so it needn't be nearer the real one than the gap without."], "values": {"filled_shells": {"Cs 5p": {"electrons_per_atom": 6.0, "centre_eV": -7.05, "lower_mark_eV": -7.1, "upper_mark_eV": -6.6}, "Tl 6s": {"electrons_per_atom": 1.9, "centre_eV": -4.03, "lower_mark_eV": -5.2, "upper_mark_eV": -1.3}, "Tl 6p": {"electrons_per_atom": 0.7, "centre_eV": null, "lower_mark_eV": null, "upper_mark_eV": -1.2}, "Sn 5s": {"electrons_per_atom": 1.8, "centre_eV": -4.59, "lower_mark_eV": -8.8, "upper_mark_eV": -0.5}, "Sn 5p": {"electrons_per_atom": 1.5, "centre_eV": null, "lower_mark_eV": null, "upper_mark_eV": -0.7}, "Cl 3p": {"electrons_per_atom": 5.5, "centre_eV": -2.41, "lower_mark_eV": -4.4, "upper_mark_eV": -1.3}}, "shares_within_0.3_eV_of_the_valence_band_top_percent": {"Cl 3p": 53, "Sn 5s": 30, "Sn 5p": 14, "Tl 6p": 1, "the rest": 1}, "shares_within_0.3_eV_of_the_conduction_band_bottom_percent": {"Sn 5p": 41, "Tl 6p": 33, "Cl 3p": 10, "Sn 5s": 6, "the rest": 11}, "shares_of_the_highest_filled_state_percent": {"Cl 3p": 53, "Sn 5s": 29, "Sn 5p": 14, "Tl 6p": 1, "the rest": 1}, "shares_of_the_lowest_empty_state_percent": {"Sn 5p": 42, "Tl 6p": 32, "Cl 3p": 8, "Sn 5s": 6, "the rest": 13}}, "structure": {"cell": {"a": 15.624, "b": 9.675, "c": 11.412, "beta": 130.97}, "sites": [["Cs", "4e", 0, 0.1401, 0.25], ["Tl", "4e", 0, 0.677, 0.25], ["Sn", "8f", 0.1968, 0.4532, 0.6991], ["Cl", "8f", 0.0855, 0.323, 0.0858], ["Cl", "8f", 0.1238, 0.0879, 0.661], ["Cl", "8f", 0.1833, 0.4293, 0.4649]], "relaxed_in": "r²SCAN+rVV10", "starting_structure": "a calculated one from the Alexandria database"}, "ground_state": {"method": "r²SCAN+rVV10", "program": "our DFT code", "energy_above_hull_meV_per_atom": 36, "magnetic_order": "none"}, "notes_on_the_results": {"notes": ["Part of Tl 6p lies far down, among the s bands, which pull its lower mark down to −14.9 eV, and can pull its centre too, which comes out at −4.63 eV, so neither is given as a value.", "Part of Sn 5p lies far down, among the s bands, which pull its lower mark down to −14.8 eV, and can pull its centre too, which comes out at −4.38 eV, so neither is given as a value.", "The highest energy at which Cs 5p holds most of the states is −6.96 eV, and the next band begins 0.05 eV above that."]}, "run_times": {"this_property": ["Our DFT code, r²SCAN+rVV10 single point with density of states (20 atoms, 4×4×4 k-mesh, 8×8×8 k-mesh for the density of states): 2.7 min on 16 vCPUs (Intel Xeon)."]}}